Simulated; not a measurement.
{"formula": "YScBrCl2", "space_group": "C2/m", "property": "band gap", "method": {"name": "HSE06, without phonons or spin–orbit coupling, but for the values that name the coupling", "program": "dft", "known_error": "In our tests on 150 semiconductors to which it gave 1 to 4 eV, HSE06 missed the measured gap by 0.3 eV on average, and was up to about 1 eV too narrow in ionic ones."}, "notes": ["HSE06's band edges were sought on its k-mesh, at points where the ground state's bands lie at or near their edges, and where its own levels pointed to a narrower gap. So a place that symmetry doesn't fix is usually taken from those bands, and is only rough.", "Coordinates of k are in the reciprocal axes of the conventional cell."], "values": {"band_gap_eV": 1.14, "gap_type": "indirect", "valence_top_at": "Γ", "conduction_bottom_at": "near k = (0, 0.43, 0)", "least_direct_gap_eV": 1.29, "least_direct_gap_at": "Γ", "band_gap_with_spin_orbit_eV": 1.14}, "structure": {"cell": {"a": 16.312, "b": 3.669, "c": 10.767, "beta": 123.52}, "sites": [["Y", "4i", 0.1371, 0, 0.2861], ["Sc", "4i", 0.4237, 0, 0.0376], ["Br", "4i", 0.2271, 0, 0.1263], ["Cl", "4i", 0.0433, 0, 0.7655], ["Cl", "4i", 0.3396, 0, 0.502]], "relaxed_in": "r²SCAN+rVV10", "starting_structure": "a calculated one from the Open Quantum Materials Database"}, "ground_state": {"method": "r²SCAN+rVV10", "program": "dft", "energy_above_hull_meV_per_atom": 20, "band_gap_eV": 0.77, "magnetic_order": "none"}, "notes_on_the_results": {"notes": ["Spin–orbit coupling doesn't change the gap in r²SCAN on this structure, and so is taken not to change HSE06's."]}, "run_times": {"this_property": ["HSE06 single point with band energies (10 atoms, 81 k-points, bands at 9 k-points): 15 s on 16 vCPUs (AMD EPYC).", "r²SCAN single point, 2 runs (10 atoms): 5 s (40 k-points) and 17 s (160 k-points) on 4 vCPUs.", "r²SCAN single point with band energies (10 atoms, 96 k-points, bands at 131 k-points): 11 s on 16 vCPUs (Intel Xeon).", "r²SCAN single point with band energies (10 atoms, 96 k-points, bands at 19 k-points): 16 s on 4 vCPUs (Intel Xeon).", "r²SCAN+SOC single point with band energies (10 atoms, 60 k-points, with a search for the band edges over many further k-points): 19 s on 16 vCPUs (Intel Xeon).", "Together these used 15 vCPU-minutes.", "Of these, the runs added for a study of the band edges with spin–orbit coupling (methods run: r²SCAN, r²SCAN+SOC) used 11 vCPU-minutes.", "A calculation may also rest on runs that weren't added for it."]}}